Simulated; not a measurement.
{"material": "amorphous Nb₄₇Bi₂₄La₁₅Zn₁₄ oxide", "nominal_atomic_percent": {"Bi": 8.28, "La": 5.17, "Nb": 16.21, "O": 65.52, "Zn": 4.83}, "how_its_cells_were_made": "The learned potential PET-MAD-S 1.6 cooled 6 melts of about 101 atoms (starting temperature 3400 to 4100 K) at 74 to 91 K/ps, with its pressure corrected to DFT's, to 45% of their starting temperature, and then to 300 K in a few ps. VASP, in r²SCAN+rVV10 without spin, then relaxed each glass's atoms and volume at 0 K. Springs kept the hot anions from pairing. So fast a quench leaves more disorder than a real glass has, and the composition may really crystallise or unmix.", "cell": "Number 4 of 6. One cell's values scatter about the glass's.", "atoms_in_the_cell": {"Bi": 8, "La": 5, "Nb": 17, "O": 67, "Zn": 5}, "structure": {"method": "A learned potential's quench, last relaxed in r²SCAN+rVV10 by our DFT code.", "cubic_cell_side_angstrom": 11.248, "positions_angstrom": {"Bi": [[8.67, 5.21, 3.6], [2.56, 11.24, 9.71], [5.59, 1.66, 8.99], [10.49, 5.8, 7.02], [4.9, 5.99, 4.84], [11.23, 6.14, 0.82], [4.43, 9.88, 5.84], [7.7, 7.61, 0.72]], "La": [[0.73, 1.87, 1.47], [6.8, 1.9, 3.92], [5.18, 5.63, 8.74], [9.19, 0.45, 9.75], [3.5, 7.87, 0.67]], "Nb": [[7.38, 7.76, 6.28], [1.72, 7.55, 9.2], [1.06, 7.22, 4.32], [7.93, 0.08, 6.38], [1.01, 3.7, 8.95], [6.26, 10.84, 1.39], [8.45, 2.54, 1.16], [6.26, 9.57, 9.39], [3.74, 3.06, 6.5], [0.68, 9.11, 6.66], [5.71, 4.77, 0.96], [0.04, 9.51, 1.1], [0.87, 3.47, 4.99], [3.21, 10.89, 2.32], [8.67, 4.58, 10.07], [0.33, 1.02, 6.87], [7.33, 4.05, 6.56]], "O": [[7.39, 5.91, 2.06], [5.45, 8.07, 5.34], [6.93, 4.32, 4.58], [3.89, 10.01, 3.82], [0.38, 3.84, 6.94], [6.56, 3.28, 1.72], [3.89, 5.09, 6.53], [9.33, 6.42, 10.28], [1.41, 10.79, 7.56], [0.38, 5.47, 5.01], [9.66, 0.7, 7.4], [8.61, 0.45, 4.67], [4.65, 4.21, 10.66], [10.18, 3.98, 9.19], [11.19, 10.54, 10.85], [6.82, 5.46, 10.76], [6.17, 11.11, 5.58], [4.09, 1.42, 7.5], [4.48, 10.05, 1.02], [6.77, 11.09, 10.87], [1.93, 2.05, 6.22], [0.81, 7.81, 11.09], [9.08, 4.59, 6.01], [2.75, 3.63, 8.39], [6.08, 8.59, 7.82], [6.97, 9.28, 2.02], [5.02, 0.8, 2.47], [2.69, 3.8, 4.71], [7.64, 0.86, 1.91], [1.81, 8.81, 5.07], [7.1, 0.29, 8.26], [11.16, 8.44, 8.36], [2.32, 1.1, 3.17], [8.04, 7.11, 4.72], [2.52, 0.63, 0.6], [5.7, 8.25, 10.55], [8.9, 2.99, 2.95], [0.49, 1.74, 8.67], [3.3, 6.69, 9.77], [4.75, 2.5, 5.01], [8.26, 9.51, 6.42], [3.85, 3.77, 1.96], [10.9, 7.75, 5.74], [8.22, 9.4, 9.64], [9.88, 1.51, 0.51], [11.01, 1.85, 5.06], [2.73, 6.5, 3.91], [1.97, 9.45, 1.8], [0.72, 3.69, 3.07], [7.5, 2.22, 6.32], [10.98, 10.88, 2.38], [9.3, 4.26, 0.66], [7.87, 2.68, 10.46], [0.92, 5.72, 9.1], [2.52, 9.18, 9.97], [7.69, 4.58, 8.38], [5.53, 3.5, 7.54], [4.72, 10.77, 9.29], [1.28, 3.35, 10.82], [9.74, 8.48, 1.12], [0.28, 7.44, 2.68], [8.56, 7.1, 7.56], [2.05, 5.73, 1.06], [6.36, 5.95, 6.57], [11.11, 10.6, 5.72], [4.87, 6.26, 1.65], [2.21, 8.05, 7.45]], "Zn": [[2.91, 4.19, 0.16], [2.47, 4.88, 2.81], [3.79, 2.4, 3.28], [10.37, 0.15, 4.07], [9.39, 7.99, 9.1]]}}, "density": {"method": "The volume that VASP's r²SCAN+rVV10 gave after the learned potential's quench.", "known_error": "It was 4% from the measured density (root mean square) in 45 oxide glasses and dense films.", "g_per_cm3": 6.24}, "thermal_conductivity": {"method": "Calculated by the harmonic theory of Allen and Feldman, in r²SCAN+rVV10 without spin, by our plane-wave PAW DFT code. That relaxed the cell's atoms again at its volume, to 0.003 eV/Å, and found its force constants by perturbation theory, at 500 eV and Γ. They were interpolated to 4×4×4 wavevectors, with the long-ranged forces of the Born charges. A mode's diffusivity sums its couplings to the others by the heat flux, and we gave that sum's delta function a Gaussian's standard deviation of 0.96 meV, which is four spacings of the lower half of the modes. The modes have Bose–Einstein statistics, and the structure is frozen at every temperature. Anharmonicity, the long free paths of sound waves, any electrons' heat and a film's interfaces are left out.", "known_error": "It usually reads low, and it failed its check on films. For about 55 bulk oxide glasses at room temperature, it gave a median 0.8 of the measured value, and 0.65 to 1.1 for eight in ten. About a quarter of those were measured as diffusivities, which we multiplied by our own heat capacities. For 19 oxide and nitride films the median was 0.8 too, but that range was 0.5 to 1.6, and it predicted the changes between one laboratory's films no better than assuming none. In–Zn and In–Ga–Zn oxides read 0.45 to 0.75, and no oxide of Hf or Zr could be checked. Other temperatures are nearly unchecked, and the cold values can be much lower still, as Si₃N₄'s was at 100 K.", "at_300_k_w_per_m_k": 0.745, "along_x_y_and_z_at_300_k_w_per_m_k": [0.708, 0.79, 0.735], "by_temperature_w_per_m_k": {"100 K": 0.383, "150 K": 0.522, "200 K": 0.622, "250 K": 0.693, "300 K": 0.745, "400 K": 0.809, "500 K": 0.845, "600 K": 0.866}}, "dielectric_response": {"method": "Perturbation theory in r²SCAN+rVV10 by our DFT code, on a shifted 2×2×2 mesh, with the ions' part from the harmonic modes at Γ. One soft mode can dominate that part in a cell.", "known_error": "These weren't themselves checked against measurements. In 356 oxide cells both constants were a median 2% above those of a method in VASP, whose static constant erred by about 25% against measured oxides. That one was 1.6 to 1.8 times too high for five of nine films with much La or Zr, and only 0.4 to 0.6 of the four highest measured constants, those of Nb₂O₅, SrTa₂O₆, LaLuO₃ and a bismuth borate.", "electronic_dielectric_constant": 5.02, "static_dielectric_constant": 33.1, "mean_born_charges_e": {"Bi": 4.41, "La": 4.46, "Nb": 6.26, "O": -2.62, "Zn": 2.34}}, "run_times": ["r²SCAN+rVV10 relaxation, perturbation theory with a field and Allen–Feldman sums in our DFT code (102 atoms): 708 s on 16 vCPUs (AMD EPYC)."]}